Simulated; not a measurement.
{"formula": "C15H15O2RuS", "space_group": "P-1", "property": "refractive index and optical absorption", "method": {"name": "r²SCAN+rVV10 by independent particles, moved to HSE06's gap, without excitons, local fields, phonons or spin–orbit coupling", "program": "dft", "known_error": "In our tests on three crystals of molecules or rare-gas atoms the refractive index was 6 to 9% too high, partly because their relaxed cells are denser than the measured ones."}, "notes": ["If this gap lies between the filled and the empty d levels of Ru, excitations within that shell can absorb light far below it.", "The onsets rest on HSE06's gap, which is too narrow in such crystals, and leave out excitons, which lower a real edge and so take back much of that error, or reverse it. In our two tests, that gap lay 0.3 and 0.4 eV above the measured edge of absorption.", "Coordinates of k are in the reciprocal axes of the conventional cell.", "The remaining notes are on the crystal's structure and ground state.", "In a crystal of molecules, the gap in r²SCAN+rVV10 was typically 35 to 45% narrower than by G₀W₀ in our tests."], "values": {"refractive_index_at_long_wavelengths": 1.9, "electronic_permittivity": 3.62, "refractive_index_at_589_nm": 1.97, "refractive_index_at_589_nm_by_polarisation": {"at 47° from a": 1.84, "at 34° from b": 1.97, "at 20° from c": 2.1}, "birefringence_at_long_wavelengths": 0.211, "birefringence_at_589_nm": 0.266, "abbe_number": 17, "onset_of_direct_absorption_at_1_per_μm_eV": 3.25, "onset_above_band_gap_eV": 0.07, "onset_of_direct_absorption_at_10_per_μm_eV": 3.83, "direct_absorption_at_589_nm_per_μm": 0, "efficiency_of_an_ideal_solar_cell_0.5_μm_thick_by_direct_absorption_percent": 1.2}, "structure": {"cell": {"a": 8.255, "b": 8.619, "c": 9.809, "alpha": 81.11, "beta": 74.81, "gamma": 83.4}, "sites": [["Ru", "2i", 0.0169, 0.095, 0.3724], ["H", "2i", 0.0685, 0.7402, 0.1008], ["H", "2i", 0.0598, 0.4552, 0.1378], ["H", "2i", 0.1021, 0.7182, 0.2729], ["H", "2i", 0.1035, 0.2855, 0.7478], ["H", "2i", 0.1423, 0.3797, -0.0264], ["H", "2i", 0.2075, 0.5601, 0.5973], ["H", "2i", 0.2564, 0.344, 0.1051], ["H", "2i", 0.3037, 0.9394, 0.9829], ["H", "2i", 0.3538, 0.9223, 0.1488], ["H", "2i", 0.3264, 0.1256, 0.5998], ["H", "2i", 0.3702, 0.1036, 0.0355], ["H", "2i", 0.3877, 0.0688, 0.7596], ["H", "2i", 0.4243, 0.9354, 0.6335], ["H", "2i", 0.3884, 0.5966, 0.193], ["H", "2i", 0.4614, 0.3495, 0.6159], ["C", "2i", 0.0145, 0.7702, 0.2088], ["C", "2i", 0.0116, 0.055, 0.7963], ["C", "2i", 0.0429, 0.2079, 0.1492], ["C", "2i", 0.1175, 0.0505, 0.1404], ["C", "2i", 0.114, 0.2526, 0.4242], ["C", "2i", 0.1299, 0.3547, 0.0885], ["C", "2i", 0.1356, 0.8007, 0.7848], ["C", "2i", 0.1689, 0.9181, 0.4459], ["C", "2i", 0.1676, 0.9642, 0.7509], ["C", "2i", 0.2619, 0.6677, 0.7629], ["C", "2i", 0.2959, 0.0018, 0.0737], ["C", "2i", 0.2843, 0.5565, 0.672], ["C", "2i", 0.3349, 0.0266, 0.6821], ["C", "2i", 0.4206, 0.4431, 0.6819], ["C", "2i", 0.5019, 0.4683, 0.7803], ["O", "2i", 0.1745, 0.3572, 0.4474], ["O", "2i", 0.3009, 0.8507, 0.4012], ["S", "2i", 0.4122, 0.6309, 0.861]], "relaxed_in": "r²SCAN+rVV10", "starting_structure": "a measured one from the Crystallography Open Database"}, "ground_state": {"method": "r²SCAN+rVV10", "program": "dft", "energy_above_hull_meV_per_atom": 181, "magnetic_order": "none"}, "notes_on_the_results": {"notes": ["Every transition is moved up by 0.76 eV, which makes the least direct gap 3.24 eV, as in HSE06. The band gap in HSE06 is 3.18 eV, and without phonons nothing is absorbed between the two.", "The transition across r²SCAN+rVV10's least direct gap, at the zone-boundary point k = (0.5, 0.5, 0.5), is weak: its Kane energy 2|p|²/m is 0.04 eV, as a mean over polarisations. The first transition at that point whose mean Kane energy is 1 eV or more lies 0.88 eV higher.", "Some polarisation reaches 1 per μm at 3.24 eV, and each has done so by 4.42 eV. But they don't all reach it at once until 4.63 eV.", "Up to 10 eV, the mean ε₂, smoothed by 0.1 eV, has 6 peaks, of which the lowest in energy and the most prominent are 3.8 at 4.1 eV, 4.2 at 5.8 eV, 3.4 at 6.3 eV and 3.5 at 7.4 eV.", "Sunlight (AM1.5G) offers 1.1 mA/cm² above the band gap of 3.18 eV, of which a film 500 nm thick on a mirror, with no reflection at its front, absorbs 0.5 by direct transitions. With only the radiative loss of a perfect absorber with that gap, a film's efficiency would be 1.2%.", "The remaining notes are on the crystal's structure and ground state.", "Its volume ends 6% smaller than in the measured structure from which it began. The calculation leaves out thermal and zero-point expansion."]}, "run_times": {"this_property": ["HSE06 single point with band energies (68 atoms, 18 k-points, bands at 6 k-points): 23 s on 32 vCPUs (AMD EPYC).", "r²SCAN+rVV10 single point with independent-particle optics (68 atoms, 32 k-points, 281 bands, k·p interpolation between the k-points): 88 s on 16 vCPUs (Intel Xeon).", "r²SCAN+rVV10 single point with independent-particle optics (68 atoms, 32 k-points, 1 k-point for the optics, 98 empty bands): 61 s on 16 vCPUs (Intel Xeon).", "Together these used 52 vCPU-minutes."]}}